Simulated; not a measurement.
{"formula": "Hf3Rh5", "space_group": "Pbam", "property": "Bader charges", "method": {"name": "r²SCAN, with Bader's analysis of the density", "program": "our DFT code", "known_error": "In our tests on over 100 crystals, our DFT code's and VASP's mean charges of an element differed by 0.01 e in the median, and by about 0.3 e at most, in perchlorates, where our DFT code's match a calculation with all the electrons."}, "notes": ["Sites are numbered by element in the order of the structure's list, and are given only where an element's atoms differ by 0.05 e or more.", "A Bader charge is not an oxidation state: in a salt it's usually smaller, and in an alloy it also counts how the atoms share the space.", "Our own script averages the atoms' charges, and gives any maximum of the density on a bond between two like atoms of a non-metal or metalloid to those atoms.", "Electrons between the atoms, as in an electride, count as an atom's unless the density has a maximum there.", "The values leave out spin–orbit coupling."], "structure": {"cell": {"a": 5.577, "b": 10.843, "c": 4.264}, "sites": [["Hf", "2a", 0, 0, 0], ["Hf", "4h", 0.1567, 0.3544, 0.5], ["Rh", "2c", 0, 0.5, 0], ["Rh", "4g", 0.1009, 0.7577, 0], ["Rh", "4h", 0.1832, 0.1073, 0.5]], "relaxed_in": "r²SCAN", "starting_structure": "a calculated one from the Materials Project"}, "values": {"mean_charges_e": {"Hf": 1.71, "Rh": -1.03}, "charges_of_unlike_sites_e": {"Rh1": -1.03, "Rh2": -0.91, "Rh3": -1.14}, "mean_basin_volumes_Å3": {"Hf": 12.3, "Rh": 18.4}}, "ground_state": {"method": "r²SCAN", "program": "our DFT code", "energy_above_hull_meV_per_atom": 0, "magnetic_order": "none"}, "run_times": {"this_property": ["Our DFT code, r²SCAN single point with Bader charges (16 atoms, 378 k-points): 33 s on 16 vCPUs (AMD EPYC)."]}}